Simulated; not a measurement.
{"what": "One Br atom of 25 eV hits fluorinated monoclinic HfO₂(-111), with 18.3 F per nm², along the normal, as an ion from a plasma would", "aimed_at": "a point 0.1 Å from the highest Hf atom", "series": "Other records change one of the energy, the projectile, the angle, the aim and the surface.", "method": "Born–Oppenheimer dynamics on r²SCAN forces from plane-wave PAW DFT in VASP, at a cutoff of 400 eV, with the PAW files F_GW_new, Hf_sv_GW, O_GW_new and Br_GW, the Γ point, Gaussian smearing of 0.08 eV and no dipole correction. Our script moved the atoms by velocity Verlet, with a varying time step. The slab was relaxed in r²SCAN, to forces of 0.04 eV/Å, and starts at rest, with no thermal or zero-point motion. The Br arrives as a neutral atom with 25 eV far from the surface, and stands for an ion that has been neutralised on its way in. It starts spin-polarised, and the total spin is free to change. The atoms at the slab's back are on weak springs, with friction and a mass of at least 16 daltons, so that they take up the shock as a deep solid would. Atoms over 4.6 Å to the side of the first contact have a weaker friction, which takes up what would have spread sideways, unless the projectile has touched them or they're off their sites. Spin-polarised states are tried as atoms come loose. They're also tried every 70 steps while a bond is broken. From 103 fs on, up to 32 more trials come every four steps while a recoil of B, C, N, O, S, Se, Mo or W that has been torn from its bonds has no moment, or has come back with a high spin (when a lower one is tried), and up to 20 of them every ten steps while a bond is broken and there's no spin. A torn recoil counts as loose. If a trial's state is lower, and the atom or group that gains the moment is loose, that gets the difference back as motion, having been pulled back by too high a state. Otherwise the difference is lost. Whatever comes clear of the slab is taken out of the cell, and its energy is corrected for the rest of its way by calculating it and the slab apart. The run ends 60 fs after the last atom had 1 eV or was on its way out, or at a limit of time or steps. It goes on for up to 510 fs after the hardest collision while a halogen, or a projectile heavier than He, is driven in and most of the energy is potential, since it may then rebound. If a bond has changed, an atom other than H is over 2 Å from its place, or the slab has gained or lost an atom, it's then relaxed with its back held, which is a sudden quench.", "surface": "The slab was cut from the bulk crystal, with 3 trilayers, of which the lowest is held. Some of the top layer's O were each exchanged for two F, at places that were sought with the learned potential PET-MAD and ranked in r²SCAN+rVV10. That layer is an oxyfluoride, with about a quarter of the F below the surface. Its back has the same ending, which is held too. The cell is Hf₃₆O₄₈F₄₈, over 131 Å², and 10.8 Å thick. Here only 45 atoms count as its back, and the rest are free.", "known_errors": "This is one trajectory, and no yield or mean. The first collision changes smoothly with the aim and the energy, but what leaves and what damage stays can change wholly with a shift of a few tenths of an Å, as a real surface's vibrations would bring. The surface is undamaged, where one under a plasma is soon disordered. The electrons stay in their ground state, so an ion's neutralisation energy and any heating of the electrons are left out. Along the part of its path that lies no more than 1 Å outside the slab, Lindhard and Scharff's formula puts the projectile's loss to them at 1.1 eV (4% of its energy), which is only a rough guide for so slow an atom, and ignores the slab's gap, which should lessen it. The usual cells' sizes and frictions were tested with the learned potential NEP89 and a ZBL repulsion, on 780 impacts of Ar at 25 to 75 eV on 13 surfaces, against cells of about 800 to 1,500 atoms, which for the amorphous ones were wider but no deeper. The projectile's fate was the same in 97%, and the energy that it kept differed by a mean 0.4% of the impact's. Where either cell lost an atom off its top, both lost as many in about 70%. The counts of broken bonds differed by 28% of their mean. This sort of impact hasn't been checked against measurements.", "doubts": ["Some of these results are doubtful; see the notes after them."], "depths": "Depths count down from the host's top, which is the highest atom of its own elements in the slab at rest, outside any loose molecule, and are negative above that. Bonds are judged by distance.", "first_atoms_near_the_line_of_flight_in_r²SCAN": [{"atom": "F", "depth_Å": -1.78, "off_the_line_by_Å": 0.54, "bonded_to": "1 Hf", "its_shortest_bond_Å": 1.88, "Bader_charge_e": -0.63}, {"atom": "Hf", "depth_Å": 0.0, "off_the_line_by_Å": 0.1, "bonded_to": "3 O and 5 F", "its_shortest_bond_Å": 1.88, "Bader_charge_e": 2.75}, {"atom": "F", "depth_Å": 0.72, "off_the_line_by_Å": 1.97, "bonded_to": "3 Hf", "its_shortest_bond_Å": 2.18, "Bader_charge_e": -0.79}, {"atom": "O", "depth_Å": 1.71, "off_the_line_by_Å": 1.31, "bonded_to": "3 Hf", "its_shortest_bond_Å": 2.05, "Bader_charge_e": -1.29}], "outcome_in_r²SCAN": "The Br stays, and once relaxed lies 2.2 Å above the host's top, bonded to 1 Hf (2.57 Å). Knocked off the top: F. Once relaxed, atoms of the slab that have moved by over 1 Å: 1 F (it began 1.8 Å above the host's top), of which 1 took a like atom's place. The furthest move is 3.11 Å. Bonds between its remaining atoms that are broken: 1 Hf–F. New ones: 2 Hf–F (1.91 to 2.37 Å).", "the_trajectory_in_r²SCAN": {"fs": 416, "steps": 201, "the_projectile's_greatest_depth_Å": -1.62, "its_closest_approaches_Å": {"F": 1.57, "Hf": 1.97, "O": 2.46}, "what_came_clear": [{"what": "F", "through": "the top", "clear_after_fs": 139, "from_depths_Å": [-1.0], "kinetic_energy_far_away_eV": 2.31, "degrees_from_the_normal": 29, "cost_of_the_rest_of_its_way_when_taken_out_eV": 0.48}], "greatest_kinetic_energy_of_one_of_the_slab's_atoms_eV": {"O": {"in_the_trajectory": 0.71, "from_a_head-on_collision_of_two_free_atoms": 13.9}, "Hf": {"in_the_trajectory": 5.25, "from_a_head-on_collision_of_two_free_atoms": 21.36}, "F": {"in_the_trajectory": 10.87, "from_a_head-on_collision_of_two_free_atoms": 15.52}}, "where_the_energy_is_at_the_end_eV": {"the_motion_of_all_that_left": 2.31, "the_motion_of_all_that_stayed": 5.81, "potential_energy": 9.64, "taken_up_by_friction": 7.78, "lost_by_the_total's_error": -0.54}, "some_steps": {"columns": ["fs", "the projectile's depth, Å", "its kinetic energy, eV", "its nearest atom, Å", "the slab's kinetic energy, eV", "the potential energy, eV"], "rows": [[1.2, -5.14, 25.05, "F 3.40", 0.0, -0.05], [9.3, -4.51, 25.08, "F 2.78", 0.0, -0.07], [17.4, -3.88, 24.63, "F 2.16", 0.01, 0.37], [25.8, -3.25, 20.25, "F 1.65", 0.73, 4.04], [36.7, -2.6, 11.19, "F 1.81", 9.98, 3.85], [49.3, -2.02, 7.79, "Hf 2.17", 7.93, 9.32], [60.9, -1.67, 2.0, "Hf 1.97", 12.53, 10.57], [74.7, -1.65, 1.16, "Hf 2.27", 13.36, 10.59], [155.4, -2.35, 0.49, "F 2.52", 6.37, 14.93], [239.4, -2.71, 0.63, "F 3.06", 5.35, 13.42], [323.4, -2.44, 0.98, "Hf 2.28", 5.58, 10.84], [404.4, -3.19, 0.31, "Hf 2.89", 5.89, 9.5]]}}, "the_hardest_collision": {"about": "The step with the greatest force on the projectile, before anything had left. Its potential energy counts from the slab at rest and the projectile far away, and is a single point in each method on r²SCAN's structures.", "fs": 60.9, "depth_Å": -1.67, "nearest_atom": "Hf", "distance_Å": 1.97, "r²SCAN_force_eV_per_Å": 22.1, "the_projectile's_kinetic_energy_eV": 2.0, "potential_energy_eV": {"r²SCAN": 10.56, "r²SCAN+rVV10": 10.27, "PBEsol": 9.68, "RPBE": 11.47}, "the_methods'_spread": "1.79 eV, which is 7% of the impact's energy"}, "afterwards": {"about": "The slab was relaxed in r²SCAN to forces of 0.06 eV/Å, which can leave a few tenths of an eV of strain. The lasting energy is that of this slab, and of each atom or group that was taken out, relaxed and at rest, over the untouched slab's and the free projectile's. The other methods' are single points on r²SCAN's structures.", "lasting_energy_eV (negative is downhill)": {"r²SCAN": 3.61, "r²SCAN+rVV10": 3.51, "PBEsol": 3.71, "RPBE": 3.75}, "methods_on_its_sign": "they agree", "starting_places_with_no_like_atom_within_1_Å": "1 F", "the_projectile's_place": "-0.54 -2.81 2.24", "the_furthest_moves_of_over_1_Å": ["F from 0.24 0.48 1.78 to 0.85 3.52 1.43"]}, "starting_structure": {"about": "36 atoms at and beneath the first contact, relaxed in r²SCAN. All places are in Cartesian Å, with x and y from the aim, and z from the host's top. The line of flight crosses x = y = 0 at z = 0.00.", "cell": [[11.87, 0.0, 0.0], [-4.945, 11.033, 0.0], [0.0, 0.0, 24.8]], "r²SCAN_gap_on_these_k-points_eV": 5.22, "atoms": ["F 0.24 0.48 1.78", "F 3.10 1.10 1.19", "F -3.17 -2.58 1.19", "F 1.48 3.19 0.96", "F 0.81 -4.17 0.96", "F -2.21 0.02 0.89", "F 1.67 -1.21 0.64", "F -3.94 2.47 0.64", "F -1.04 2.16 0.33", "Hf -0.09 -0.03 0.00", "O -0.93 -1.87 -0.09", "Hf -3.02 -1.43 -0.29", "Hf 3.25 2.25 -0.29", "Hf 0.15 3.62 -0.48", "Hf -0.51 -3.74 -0.48", "F 1.21 1.55 -0.72", "Hf 2.80 -1.57 -0.98", "Hf -2.80 2.10 -0.98", "F 1.49 -3.29 -1.08", "F -4.12 0.39 -1.08", "F 2.15 4.07 -1.09", "O 3.69 0.29 -1.21", "O -2.58 -3.39 -1.21", "O -1.92 3.96 -1.21", "O -1.66 0.37 -1.43", "O 1.05 -0.79 -1.71", "O 0.15 3.21 -2.42", "O -3.30 -1.43 -2.73", "O 2.96 2.24 -2.73", "O -2.52 2.19 -3.08", "O 3.09 -1.49 -3.08", "O -0.92 -1.66 -3.54", "Hf -2.02 0.13 -3.55", "Hf 1.03 -1.03 -3.77", "O -0.07 0.76 -3.78", "Hf 1.22 2.31 -3.97"]}, "notes_on_the_results": {"doubts": ["The total energy rose by up to 0.54 eV (2% of the impact's energy)."]}, "run_times": ["r²SCAN relaxation in VASP (132 atoms): 1,731 s on 32 vCPUs (AMD EPYC).", "single points of a free atom or molecule in VASP, in several spin states (r²SCAN), 2 runs (1 atoms): 69 to 80 s each on 16 vCPUs (AMD EPYC).", "a leg of a r²SCAN trajectory in VASP, 11 runs (133 atoms): 1,595 to 12,048 s each on 32 vCPUs (AMD EPYC, Intel Xeon).", "r²SCAN relaxation in VASP, after an impact (132 atoms): 4,977 s on 32 vCPUs (AMD EPYC).", "single points in VASP (r²SCAN, r²SCAN+rVV10, PBEsol, RPBE), 3 runs (132 to 133 atoms): 383 to 1,411 s each on 32 vCPUs (AMD EPYC).", "single points of a free atom or molecule in VASP, in several spin states (r²SCAN, r²SCAN+rVV10, PBEsol, RPBE), 2 runs (1 atoms): 70 to 267 s each on 16 vCPUs (AMD EPYC).", "r²SCAN single point in VASP, with Bader's charges by critic2 (132 atoms): 262 s on 32 vCPUs (AMD EPYC)."]}